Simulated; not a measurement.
{"formula": "BaRh2Cu", "space_group": "R-3m", "property": "Bader charges", "method": {"name": "r²SCAN, with Bader's analysis of the density", "program": "our DFT code", "known_error": "In our tests on over 100 crystals, our DFT code's and VASP's mean charges of an element differed by 0.01 e in the median, and by about 0.3 e at most, in perchlorates, where our DFT code's match a calculation with all the electrons."}, "notes": ["A Bader charge is not an oxidation state: in a salt it's usually smaller, and in an alloy it also counts how the atoms share the space.", "Our own script averages the atoms' charges, and gives any maximum of the density on a bond between two like atoms of a non-metal or metalloid to those atoms.", "Electrons between the atoms, as in an electride, count as an atom's unless the density has a maximum there."], "structure": {"cell": {"a": 4.378, "c": 16.408}, "sites": [["Ba", "3a", 0, 0, 0], ["Rh", "6c", 0, 0, 0.1792], ["Cu", "3b", 0, 0, 0.5]], "relaxed_in": "r²SCAN", "starting_structure": "a calculated one from the Alexandria database"}, "values": {"mean_charges_e": {"Ba": 1.26, "Rh": -0.57, "Cu": -0.11}, "mean_basin_volumes_Å3": {"Ba": 28.9, "Rh": 22.2, "Cu": 17.6}}, "ground_state": {"method": "r²SCAN", "program": "our DFT code", "energy_above_hull_meV_per_atom": 13, "magnetic_order": "none"}, "notes_on_the_results": {"notes": ["The remaining notes are on the crystal's structure and ground state.", "The crystal lies 13 meV per atom above another structure of this formula, one from Alexandria in space group R3m."]}, "run_times": {"this_property": ["Our DFT code, r²SCAN single point with Bader charges (4 atoms, 2,704 k-points): 20 s on 4 vCPUs (AMD EPYC)."]}}